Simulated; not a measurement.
{"formula": "RbNaTcCl6", "space_group": "P-31c", "property": "electric field gradients and quadrupole couplings", "method": {"name": "r²SCAN+rVV10", "program": "dft", "known_error": "In our tests on 74 crystals, none a known magnet or with a U, 83 quadrupole couplings lay typically 10% from the measured ones, but small ones can be far off, and in four salts with nearly degenerate d orbitals Fe's Mössbauer splittings were mostly 1.6 to 3 times too large."}, "notes": ["The gradients are for atoms at rest. Vzz is the tensor's principal value of largest size. A coupling is the size of eQVzz/h, for the isotope's tabulated quadrupole moment Q (Stone, IAEA, INDC(NDS)-0833, 2021).", "The gradients are those of the magnetic state, whose order, uneven filling of the orbitals or slight distortion can give a site a gradient or an asymmetry that the structure's symmetry forbids. Where it makes a site's atoms differ, the largest is given. An NQR line leaves out the hyperfine field of that order, which would split it.", "The remaining notes are on the crystal's structure and ground state.", "Without a U, the gap in r²SCAN+rVV10 of a compound with moments on an open d shell can be several times too narrow.", "r²SCAN+rVV10 can choose the wrong magnetic order, or give one to a crystal that really has none."], "values": {"sites": {"Rb": {"Vzz_1e21_V_per_m2": -1.9, "asymmetry": 0.0, "isotope": "87Rb", "quadrupole_coupling_size_MHz": 6.13, "highest_NQR_line_MHz": 3.06}, "Na": {"Vzz_1e21_V_per_m2": 0.38, "asymmetry": 0.01, "isotope": "23Na", "quadrupole_coupling_size_MHz": 0.965, "highest_NQR_line_MHz": 0.482}, "Tc": {"Vzz_1e21_V_per_m2": -0.29, "asymmetry": 0.0, "isotope": "99Tc", "quadrupole_coupling_size_MHz": 0.899, "highest_NQR_line_MHz": 0.15}, "Cl": {"Vzz_1e21_V_per_m2": 15.4, "asymmetry": 0.09, "Vzz_axis": "towards a neighbouring Tc", "isotope": "35Cl", "quadrupole_coupling_size_MHz": 30.5, "highest_NQR_line_MHz": 15.3}}}, "structure": {"cell": {"a": 6.774, "c": 13.61}, "sites": [["Rb", "2b", 0, 0, 0], ["Na", "2c", "1/3", "2/3", 0.25], ["Tc", "2d", "2/3", "1/3", 0.25], ["Cl", "12i", 0.0433, 0.3897, 0.6488]], "relaxed_in": "r²SCAN+rVV10", "starting_structure": "a calculated one from the Alexandria database"}, "ground_state": {"method": "r²SCAN+rVV10", "program": "dft", "energy_above_hull_meV_per_atom": 65, "magnetic_order": "antiferromagnetic"}, "notes_on_the_results": {"notes": ["Among the atoms of Cl, Vzz lies along 6 different directions.", "By Löwdin's projections, Cl's p orbital along the axis of Vzz holds 1.66 electrons, and the two across it 1.92 each on average. These counts move charge from anions to cations, so they compare only between sites with like neighbours, and to about 0.03 electron. In our tests such counts followed large changes of a gradient, but not always those of about 10%."]}, "run_times": {"this_property": ["r²SCAN+rVV10 single point with electric field gradients (36 atoms, 54 k-points, spin-polarised): 2.0 min on 16 vCPUs (Intel Xeon).", "r²SCAN+rVV10 single point (36 atoms, 54 k-points, spin-polarised): 42 s on 16 vCPUs (AMD EPYC).", "Together these used 43 vCPU-minutes."]}}